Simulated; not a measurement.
{"formula": "Ba2Ag4Sn3Ge", "space_group": "P-4m2", "property": "electric field gradients and quadrupole couplings", "method": {"name": "r²SCAN", "program": "dft", "known_error": "In our tests on 74 crystals, 83 quadrupole couplings of various elements lay typically 10% from the measured ones, and within 25% four times in five, though small ones can be far off."}, "notes": ["The gradients are for atoms at rest. Vzz is the tensor's principal value of largest size. A coupling is the size of eQVzz/h, for the isotope's tabulated quadrupole moment Q (Stone, IAEA, INDC(NDS)-0833, 2021). A site's number counts its element's sites in the structure's order.", "Spin–orbit coupling is left out, which can move the gradients at and beside Sn. In our tests it moved some heavy elements' by next to nothing, and Bi's in Bi₂Se₃ by over half."], "values": {"sites": {"Ba": {"Vzz_1e21_V_per_m2": 2.54, "asymmetry": 0.31, "Vzz_axis": "along c", "isotope": "137Ba", "quadrupole_coupling_size_MHz": 14.5, "highest_NQR_line_MHz": 7.37}, "Ag1": {"Vzz_1e21_V_per_m2": -0.31, "asymmetry": 0.0}, "Ag2": {"Vzz_1e21_V_per_m2": null}, "Ag3": {"Vzz_1e21_V_per_m2": 0.95, "asymmetry": 0.12}, "Sn1": {"Vzz_1e21_V_per_m2": -16.0, "asymmetry": 0.0}, "Sn2": {"Vzz_1e21_V_per_m2": 4.54, "asymmetry": 0.11}, "Ge": {"Vzz_1e21_V_per_m2": -10.2, "asymmetry": 0.0, "isotope": "73Ge", "quadrupole_coupling_size_MHz": 48.2, "highest_NQR_line_MHz": 8.03}}}, "structure": {"cell": {"a": 4.792, "c": 11.357}, "sites": [["Ba", "2g", 0, 0.5, 0.2523], ["Ag", "1a", 0, 0, 0], ["Ag", "1b", 0.5, 0.5, 0], ["Ag", "2g", 0, 0.5, 0.6257], ["Sn", "1c", 0.5, 0.5, 0.5], ["Sn", "2g", 0, 0.5, 0.8719], ["Ge", "1d", 0, 0, 0.5]], "relaxed_in": "r²SCAN", "starting_structure": "a calculated one from the Alexandria database"}, "ground_state": {"method": "r²SCAN", "program": "dft", "energy_above_hull_meV_per_atom": 57, "magnetic_order": "none"}, "notes_on_the_results": {"notes": ["In 10²¹ V/m², Vzz comes out as −0.28 (asymmetry 0.00) at Ag2. That isn't given as a value, since it changes much with the k-points.", "At Ag1, Ag3, Sn1, Sn2 and Ge, a coarser mesh of k-points may change the gradient by up to a quarter, or by 0.04 × 10²¹ V/m² where it is small."]}, "run_times": {"this_property": ["r²SCAN single point with electric field gradients, 2 runs (10 atoms): 21 s (726 k-points) and 28 s (1,440 k-points) on 16 vCPUs (AMD EPYC)."]}}